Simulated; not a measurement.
{"formula": "Zr4GeAs7", "space_group": "Pm", "property": "relaxed structure and formation energy", "method": {"name": "r²SCAN", "program": "dft", "known_error": "On compounds other than oxides and halides in our tests, it missed measured formation enthalpies by 0.06 eV per atom and volumes by 1.6% on average. Its competing phases and elements may have used any of our builds. Put on one zero, their energies agreed within 0.13 meV per atom in nine of ten, but about one magnetic run in fifty ended in another state."}, "notes": ["A learned potential took the relaxation's first steps, and DFT finished it. No distortion of lower symmetry was looked for, except any that an order of spins or orbitals brings, so the crystal may be unstable against one.", "The hull is built from a list of measured and predicted phases of these elements, in the same method. Most of those were relaxed by a learned potential and then loosely by DFT, which in a few left the potential's cell as it was.", "In our tests the cohesive energies of 22 transition metals missed by 0.4 eV per atom on average, and a compound carries its elements' errors in proportion.", "The states at the Fermi level are averaged over about 0.1 eV.", "A label such as Zr1 counts that element's sites, in the structure's order.", "The formation energy is relative to ω-Zr (lower in r²SCAN than its usual form), diamond Ge and black As (not its usual form).", "Our list of phases has no other structure of this formula, so none was compared."], "values": {"formation_energy_eV_per_atom": -0.934, "energy_above_hull_meV_per_atom": 7, "cohesive_energy_eV_per_atom": 4.83, "band_gap_eV": 0.0, "states_at_fermi_level_per_eV_per_atom": 0.18, "unenhanced_sommerfeld_coefficient_mJ_per_K2_per_mol_of_atoms": 0.43, "density_g_per_cm3": 6.96, "volume_Å3_per_atom": 19.11, "magnetic_order": "none", "dimensions_of_bonding": 3, "is_polar": true, "nearest_neighbours_Å": {"Ge–As": 2.56, "As–As": 2.58, "Zr–As": 2.78, "Zr–Ge": 2.8}, "neighbours": {"Zr1 and Zr2": "8 As at 2.81 to 2.98 Å and 1 Ge at 2.80 to 2.90 Å", "Zr3": "9 As at 2.81 to 3.02 Å", "Zr4": "7 As at 2.78 to 2.99 Å and 2 Ge at 2.84 Å", "Ge": "4 As (2 at 2.56 and 2 at 2.81 Å) and 4 Zr (1 at 2.80, 2 at 2.84 and 1 at 2.90 Å)", "As1, As2 and As5": "5 Zr at 2.81 to 3.02 Å and 2 As at 2.88 to 2.95 Å", "As3": "4 As (2 at 2.58 and 2 at 2.88 Å) and 4 Zr (1 at 2.83, 2 at 2.84 and 1 at 2.89 Å)", "As4": "2 Ge at 2.56 Å, 4 Zr (2 at 2.81, 1 at 2.83 and 1 at 2.84 Å) and 2 As at 2.95 Å", "As6": "4 As (2 at 2.58 and 2 at 2.90 Å) and 4 Zr (1 at 2.78, 2 at 2.82 and 1 at 2.88 Å)", "As7": "2 Ge at 2.81 Å and 5 Zr (2 at 2.83, 2 at 2.87 and 1 at 2.99 Å)"}, "shortest_distances_of_other_pairs_Å": {"Zr–Zr": 3.69, "Ge–Ge": 3.69}, "lowest_mixture_of_other_formulas": [{"formula": "ZrAs2", "space_group": "Pnma", "share_of_atoms": 0.75, "formation_energy_eV_per_atom": -0.959, "structure_is_from": "the Materials Project"}, {"formula": "ZrAs", "space_group": "P6_3/mmc", "share_of_atoms": 0.167, "formation_energy_eV_per_atom": -1.332, "structure_is_from": "the Materials Project"}, {"formula": "Ge", "share_of_atoms": 0.083}], "energy_above_that_mixture_meV_per_atom": 7}, "structure": {"cell": {"a": 6.786, "b": 3.694, "c": 9.149, "beta": 89.96}, "sites": [["Zr", "1a", 0, 0, 0], ["Zr", "1a", 0.4956, 0, 0.8176], ["Zr", "1b", 0.0452, 0.5, 0.4953], ["Zr", "1b", 0.5454, 0.5, 0.3231], ["Ge", "1a", 0.3983, 0, 0.1145], ["As", "1a", 0.3565, 0, 0.5101], ["As", "1a", 0.8574, 0, 0.3081], ["As", "1a", 0.8922, 0, 0.7017], ["As", "1b", 0.162, 0.5, 0.1985], ["As", "1b", 0.1833, 0.5, 0.8086], ["As", "1b", 0.6533, 0.5, 0.6167], ["As", "1b", 0.6761, 0.5, 0.0106]], "relaxed_in": "r²SCAN", "before_relaxation": {"source": "a guess, made by putting other elements into another crystal's structure, and relaxing or resizing it with learned potentials", "space_group": "Pm", "cell": {"a": 6.833, "b": 3.715, "c": 9.12, "beta": 90.03}, "sites": [["Zr", "1a", 0, 0, 0], ["Zr", "1a", 0.4978, 0, 0.812], ["Zr", "1b", 0.0505, 0.5, 0.4933], ["Zr", "1b", 0.5525, 0.5, 0.3176], ["Ge", "1a", 0.4011, 0, 0.1092], ["As", "1a", 0.3597, 0, 0.5032], ["As", "1a", 0.8601, 0, 0.3081], ["As", "1a", 0.8941, 0, 0.7005], ["As", "1b", 0.1707, 0.5, 0.1972], ["As", "1b", 0.1867, 0.5, 0.8095], ["As", "1b", 0.6595, 0.5, 0.6133], ["As", "1b", 0.6814, 0.5, 0.0049]]}}, "notes_on_the_results": {"notes": ["Through its 7 to 9 As, each Zr shares faces with 2 to 4 Zr, edges with 6 to 8 Zr and 0 to 2 Ge, and corners with 4 to 8 Zr and 0 to 4 Ge. Through its 4 As, Ge shares edges with 5 Zr and 2 Ge, and corners with 8 Zr.", "The relaxed crystal is itself among the listed phases, one built by analogy with a form of Zr₄GeSb₇.", "No lower state came from starting with parallel spins."]}, "run_times": {"relaxation_and_ground_state": ["The learned potential PET-MAD, first guess at the structure, which DFT may not use (12 atoms): 48 s on 4 vCPUs (AMD EPYC).", "r²SCAN single point, 2 runs (12 atoms): 25 s (36 k-points, spin-polarised) and 31 s (144 k-points, light settings) on 4 vCPUs (Intel Xeon).", "r²SCAN single point, 3 runs (12 atoms): from 9 s (144 k-points, spin-polarised, light settings) to 37 s (396 k-points) on 16 vCPUs, summing to 60 s.", "r²SCAN relaxation (12 atoms, 168 k-points, 7 steps): 42 s on 16 vCPUs (Intel Xeon).", "r²SCAN single point with band energies (12 atoms, 192 k-points, bands at 284 k-points): 29 s on 16 vCPUs (AMD EPYC).", "Together these used 42 vCPU-minutes."]}}